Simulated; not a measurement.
{"series": "dissociative adsorption, as the strain changes (reaction: SiH₄(g) → SiH₃* + H*; crystal: Si₀.₅Ge₀.₅; face: (001)-2×1; cover of the other sites: none; at the two atoms of one dimer (bare Si and bare Si))", "what_changes": "the strain", "about": "These values are gathered from the members' own records, and the series may have further members that aren't given here. A pair of members is compared in the methods that have both. The methods disagree on it if two put it in opposite orders, each by more than any stated margin, and it's otherwise too close to tell if one is within that margin. Signs are counted likewise. A percentage is null where the mean size is within the margin. Agreement between methods doesn't show that they're right.", "quantities": [{"quantity": "the barrier from the lowest earlier minimum on the surface to the saddle, in eV", "methods_and_checks": ["Plane-wave PAW DFT on slabs in the DFT code, with no zero-point terms. A learned potential proposed the structures, r²SCAN+rVV10 converged them, and any other method is a single point on those. This sort of step missed our check against measurements. Against 3 measured activation energies of hydrides' and HCl's sticking on Si(001) and Ge(001), with zero-point terms added and the lowest of our mechanisms for each, r²SCAN+rVV10 was off by 0.33 eV on average (98% of their mean size), and too low in each. On the same structures the error was 0.26 eV (77%) in HSE06-D3(BJ), 0.21 eV (62%) in rev-vdW-DF2, 0.19 eV (57%) in RPBE. An apparent activation energy of sticking is only a rough measure of the saddle's energy from the gas. RPBE has no dispersion term, so can put a state that dispersion binds, as it does a large adsorbed molecule, far too high. The methods' agreement is therefore also counted without it."], "members": [{"member": "that of growth on Si", "r²SCAN+rVV10": 0.42, "HSE06-D3(BJ)": 0.5, "rev-vdW-DF2": 0.5, "RPBE": 0.27}, {"member": "none", "r²SCAN+rVV10": 0.4, "HSE06-D3(BJ)": 0.46, "rev-vdW-DF2": 0.48, "RPBE": 0.27}], "agreement": {"margin": 0.03, "all methods but RPBE": {"on_each_member's_sign": {"agree": 2, "disagree": 0}, "on_each_pair's_order": {"agree": 0, "disagree": 0, "too_close_to_tell": 1}}, "all methods": {"on_each_member's_sign": {"agree": 2, "disagree": 0}, "on_each_pair's_order": {"agree": 0, "disagree": 0, "too_close_to_tell": 1}}, "HSE06-D3(BJ) against r²SCAN+rVV10": {"on_each_member's_sign": {"agree": 2, "disagree": 0}, "on_each_pair's_order": {"agree": 0, "disagree": 0, "too_close_to_tell": 1}, "mean_difference": 0.07, "mean_absolute_difference_as_percent_of_the_mean_size": 17.1, "mean_absolute_difference_in_changes_between_members_as_percent_of_their_mean_size": null}, "rev-vdW-DF2 against r²SCAN+rVV10": {"on_each_member's_sign": {"agree": 2, "disagree": 0}, "on_each_pair's_order": {"agree": 0, "disagree": 0, "too_close_to_tell": 1}, "mean_difference": 0.08, "mean_absolute_difference_as_percent_of_the_mean_size": 19.5, "mean_absolute_difference_in_changes_between_members_as_percent_of_their_mean_size": null}, "RPBE against r²SCAN+rVV10": {"on_each_member's_sign": {"agree": 2, "disagree": 0}, "on_each_pair's_order": {"agree": 0, "disagree": 0, "too_close_to_tell": 1}, "mean_difference": -0.14, "mean_absolute_difference_as_percent_of_the_mean_size": 34.1, "mean_absolute_difference_in_changes_between_members_as_percent_of_their_mean_size": null}}}, {"quantity": "the largest rise on the whole way from the reactants to the products, any desorption included, in eV", "methods_and_checks": ["Plane-wave PAW DFT on slabs in the DFT code, with no zero-point terms. A learned potential proposed the structures, r²SCAN+rVV10 converged them, and any other method is a single point on those. This sort of step missed our check against measurements. Against 3 measured activation energies of hydrides' and HCl's sticking on Si(001) and Ge(001), with zero-point terms added and the lowest of our mechanisms for each, r²SCAN+rVV10 was off by 0.33 eV on average (98% of their mean size), and too low in each. On the same structures the error was 0.26 eV (77%) in HSE06-D3(BJ), 0.21 eV (62%) in rev-vdW-DF2, 0.19 eV (57%) in RPBE. An apparent activation energy of sticking is only a rough measure of the saddle's energy from the gas. RPBE has no dispersion term, so can put a state that dispersion binds, as it does a large adsorbed molecule, far too high. The methods' agreement is therefore also counted without it."], "members": [{"member": "that of growth on Si", "r²SCAN+rVV10": 0.42, "HSE06-D3(BJ)": 0.5, "rev-vdW-DF2": 0.5, "RPBE": 0.42}, {"member": "none", "r²SCAN+rVV10": 0.4, "HSE06-D3(BJ)": 0.46, "rev-vdW-DF2": 0.48, "RPBE": 0.38}], "agreement": {"margin": 0.03, "all methods but RPBE": {"on_each_member's_sign": {"agree": 2, "disagree": 0}, "on_each_pair's_order": {"agree": 0, "disagree": 0, "too_close_to_tell": 1}}, "all methods": {"on_each_member's_sign": {"agree": 2, "disagree": 0}, "on_each_pair's_order": {"agree": 0, "disagree": 0, "too_close_to_tell": 1}}, "HSE06-D3(BJ) against r²SCAN+rVV10": {"on_each_member's_sign": {"agree": 2, "disagree": 0}, "on_each_pair's_order": {"agree": 0, "disagree": 0, "too_close_to_tell": 1}, "mean_difference": 0.07, "mean_absolute_difference_as_percent_of_the_mean_size": 17.1, "mean_absolute_difference_in_changes_between_members_as_percent_of_their_mean_size": null}, "rev-vdW-DF2 against r²SCAN+rVV10": {"on_each_member's_sign": {"agree": 2, "disagree": 0}, "on_each_pair's_order": {"agree": 0, "disagree": 0, "too_close_to_tell": 1}, "mean_difference": 0.08, "mean_absolute_difference_as_percent_of_the_mean_size": 19.5, "mean_absolute_difference_in_changes_between_members_as_percent_of_their_mean_size": null}, "RPBE against r²SCAN+rVV10": {"on_each_member's_sign": {"agree": 2, "disagree": 0}, "on_each_pair's_order": {"agree": 0, "disagree": 0, "too_close_to_tell": 1}, "mean_difference": -0.01, "mean_absolute_difference_as_percent_of_the_mean_size": 2.4, "mean_absolute_difference_in_changes_between_members_as_percent_of_their_mean_size": null}}}, {"quantity": "the saddle's energy from the gas, in eV", "methods_and_checks": ["Plane-wave PAW DFT on slabs in the DFT code, with no zero-point terms. A learned potential proposed the structures, r²SCAN+rVV10 converged them, and any other method is a single point on those. This sort of step missed our check against measurements. Against 3 measured activation energies of hydrides' and HCl's sticking on Si(001) and Ge(001), with zero-point terms added and the lowest of our mechanisms for each, r²SCAN+rVV10 was off by 0.33 eV on average (98% of their mean size), and too low in each. On the same structures the error was 0.26 eV (77%) in HSE06-D3(BJ), 0.21 eV (62%) in rev-vdW-DF2, 0.19 eV (57%) in RPBE. An apparent activation energy of sticking is only a rough measure of the saddle's energy from the gas. RPBE has no dispersion term, so can put a state that dispersion binds, as it does a large adsorbed molecule, far too high. The methods' agreement is therefore also counted without it."], "members": [{"member": "that of growth on Si", "r²SCAN+rVV10": -0.09, "HSE06-D3(BJ)": -0.14, "rev-vdW-DF2": 0.07, "RPBE": 0.42}, {"member": "none", "r²SCAN+rVV10": -0.12, "HSE06-D3(BJ)": -0.17, "rev-vdW-DF2": 0.04, "RPBE": 0.38}], "agreement": {"margin": 0.03, "all methods but RPBE": {"on_each_member's_sign": {"agree": 0, "disagree": 2}, "on_each_pair's_order": {"agree": 0, "disagree": 0, "too_close_to_tell": 1}}, "all methods": {"on_each_member's_sign": {"agree": 0, "disagree": 2}, "on_each_pair's_order": {"agree": 0, "disagree": 0, "too_close_to_tell": 1}}, "HSE06-D3(BJ) against r²SCAN+rVV10": {"on_each_member's_sign": {"agree": 2, "disagree": 0}, "on_each_pair's_order": {"agree": 0, "disagree": 0, "too_close_to_tell": 1}, "mean_difference": -0.05, "mean_absolute_difference_as_percent_of_the_mean_size": 47.6, "mean_absolute_difference_in_changes_between_members_as_percent_of_their_mean_size": null}, "rev-vdW-DF2 against r²SCAN+rVV10": {"on_each_member's_sign": {"agree": 0, "disagree": 2}, "on_each_pair's_order": {"agree": 0, "disagree": 0, "too_close_to_tell": 1}, "mean_difference": 0.16, "mean_absolute_difference_as_percent_of_the_mean_size": 152.4, "mean_absolute_difference_in_changes_between_members_as_percent_of_their_mean_size": null}, "RPBE against r²SCAN+rVV10": {"on_each_member's_sign": {"agree": 0, "disagree": 2}, "on_each_pair's_order": {"agree": 0, "disagree": 0, "too_close_to_tell": 1}, "mean_difference": 0.505, "mean_absolute_difference_as_percent_of_the_mean_size": 481.0, "mean_absolute_difference_in_changes_between_members_as_percent_of_their_mean_size": null}}}, {"quantity": "the adsorption energy, in eV", "methods_and_checks": ["Plane-wave PAW DFT on slabs in the DFT code, with no zero-point terms. A learned potential proposed the structures, r²SCAN+rVV10 converged them, and any other method is a single point on those. This sort of step missed our check against measurements. Against 3 measured activation energies of hydrides' and HCl's sticking on Si(001) and Ge(001), with zero-point terms added and the lowest of our mechanisms for each, r²SCAN+rVV10 was off by 0.33 eV on average (98% of their mean size), and too low in each. On the same structures the error was 0.26 eV (77%) in HSE06-D3(BJ), 0.21 eV (62%) in rev-vdW-DF2, 0.19 eV (57%) in RPBE. An apparent activation energy of sticking is only a rough measure of the saddle's energy from the gas. RPBE has no dispersion term, so can put a state that dispersion binds, as it does a large adsorbed molecule, far too high. The methods' agreement is therefore also counted without it."], "members": [{"member": "that of growth on Si", "r²SCAN+rVV10": -0.51, "HSE06-D3(BJ)": -0.64, "rev-vdW-DF2": -0.43, "RPBE": 0.15}, {"member": "none", "r²SCAN+rVV10": -0.52, "HSE06-D3(BJ)": -0.63, "rev-vdW-DF2": -0.45, "RPBE": 0.11}], "agreement": {"margin": 0.03, "all methods but RPBE": {"on_each_member's_sign": {"agree": 2, "disagree": 0}, "on_each_pair's_order": {"agree": 0, "disagree": 0, "too_close_to_tell": 1}}, "all methods": {"on_each_member's_sign": {"agree": 0, "disagree": 2}, "on_each_pair's_order": {"agree": 0, "disagree": 0, "too_close_to_tell": 1}}, "HSE06-D3(BJ) against r²SCAN+rVV10": {"on_each_member's_sign": {"agree": 2, "disagree": 0}, "on_each_pair's_order": {"agree": 0, "disagree": 0, "too_close_to_tell": 1}, "mean_difference": -0.12, "mean_absolute_difference_as_percent_of_the_mean_size": 23.3, "mean_absolute_difference_in_changes_between_members_as_percent_of_their_mean_size": null}, "rev-vdW-DF2 against r²SCAN+rVV10": {"on_each_member's_sign": {"agree": 2, "disagree": 0}, "on_each_pair's_order": {"agree": 0, "disagree": 0, "too_close_to_tell": 1}, "mean_difference": 0.075, "mean_absolute_difference_as_percent_of_the_mean_size": 14.6, "mean_absolute_difference_in_changes_between_members_as_percent_of_their_mean_size": null}, "RPBE against r²SCAN+rVV10": {"on_each_member's_sign": {"agree": 0, "disagree": 2}, "on_each_pair's_order": {"agree": 0, "disagree": 0, "too_close_to_tell": 1}, "mean_difference": 0.645, "mean_absolute_difference_as_percent_of_the_mean_size": 125.2, "mean_absolute_difference_in_changes_between_members_as_percent_of_their_mean_size": null}}}, {"quantity": "the reaction energy, in eV", "methods_and_checks": ["Plane-wave PAW DFT on slabs in the DFT code, with no zero-point terms. A learned potential proposed the structures, r²SCAN+rVV10 converged them, and any other method is a single point on those. This sort of step missed our check against measurements. Against 3 measured activation energies of hydrides' and HCl's sticking on Si(001) and Ge(001), with zero-point terms added and the lowest of our mechanisms for each, r²SCAN+rVV10 was off by 0.33 eV on average (98% of their mean size), and too low in each. On the same structures the error was 0.26 eV (77%) in HSE06-D3(BJ), 0.21 eV (62%) in rev-vdW-DF2, 0.19 eV (57%) in RPBE. An apparent activation energy of sticking is only a rough measure of the saddle's energy from the gas. RPBE has no dispersion term, so can put a state that dispersion binds, as it does a large adsorbed molecule, far too high. The methods' agreement is therefore also counted without it."], "members": [{"member": "that of growth on Si", "r²SCAN+rVV10": -2.18, "HSE06-D3(BJ)": -2.23, "rev-vdW-DF2": -1.9, "RPBE": -1.56}, {"member": "none", "r²SCAN+rVV10": -2.21, "HSE06-D3(BJ)": -2.25, "rev-vdW-DF2": -1.92, "RPBE": -1.59}], "agreement": {"margin": 0.03, "all methods but RPBE": {"on_each_member's_sign": {"agree": 2, "disagree": 0}, "on_each_pair's_order": {"agree": 0, "disagree": 0, "too_close_to_tell": 1}}, "all methods": {"on_each_member's_sign": {"agree": 2, "disagree": 0}, "on_each_pair's_order": {"agree": 0, "disagree": 0, "too_close_to_tell": 1}}, "HSE06-D3(BJ) against r²SCAN+rVV10": {"on_each_member's_sign": {"agree": 2, "disagree": 0}, "on_each_pair's_order": {"agree": 0, "disagree": 0, "too_close_to_tell": 1}, "mean_difference": -0.045, "mean_absolute_difference_as_percent_of_the_mean_size": 2.1, "mean_absolute_difference_in_changes_between_members_as_percent_of_their_mean_size": null}, "rev-vdW-DF2 against r²SCAN+rVV10": {"on_each_member's_sign": {"agree": 2, "disagree": 0}, "on_each_pair's_order": {"agree": 0, "disagree": 0, "too_close_to_tell": 1}, "mean_difference": 0.285, "mean_absolute_difference_as_percent_of_the_mean_size": 13.0, "mean_absolute_difference_in_changes_between_members_as_percent_of_their_mean_size": null}, "RPBE against r²SCAN+rVV10": {"on_each_member's_sign": {"agree": 2, "disagree": 0}, "on_each_pair's_order": {"agree": 0, "disagree": 0, "too_close_to_tell": 1}, "mean_difference": 0.62, "mean_absolute_difference_as_percent_of_the_mean_size": 28.2, "mean_absolute_difference_in_changes_between_members_as_percent_of_their_mean_size": null}}}]}